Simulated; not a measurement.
{"property": "binding of a point defect to a dislocation", "host": "Si", "host_structure": "diamond-cubic", "dislocation": "perfect 60° dislocation", "burgers_vector": "1/2⟨110⟩, 3.85 Å long", "line": "⟨110⟩", "glide_plane": "{111}", "form": "glide set, with a 5/7 ring and its core atoms paired along the line (rings as seen along the line)", "defect": "interstitial V", "series": ["Interstitials at the perfect 60° dislocation (glide set) in Si, by defect", "Interstitial V at the dislocations of Si, by dislocation", "Interstitial V at the perfect 60° dislocation (glide set) in diamond-cubic elements, by host"], "definition": "The defect's energy in the perfect crystal less that at its best place found at the core, each over the same cell without it, so that a positive value means attraction. The defect is defined by the atoms added and removed, and may take any shape. The main value has the Fermi level at the middle of each method's own gap, and on each side the charge that HSE06 makes stable there, among those found. The cores' own bands keep their filling.", "cell": "A periodic cell of 576 atoms, 15.4 Å long along the line, has two straight dislocations of opposite sign. Each lies 18 Å from the nearest other, and the cell was strained to cancel its mean stress, except along the line. They were begun undissociated, and the cell is too small for widely split partials. One dislocation takes the defect.", "method": "Plane-wave PAW DFT in our DFT code, at 0 K, with no vibrations or spin–orbit coupling. Every run has a cutoff of 330 eV (the middle of its fade, and below the program's default for many elements) and Gaussian smearing of 0.01 eV. r²SCAN relaxed the structures, at its own lattice. The values in HSE06 and a dielectric-dependent r²SCAN hybrid (8.5% exact exchange, which is 1/ε∞ in r²SCAN) are single points on those. Each supercell's energy follows our DFT code's search for lower electronic states, magnetic ones included. The reference is a perfect supercell of 576 atoms with the same length along the line. Forces are under 0.02 eV/Å, at the k-point (¼, ¼, ¼). Charged cells have Kumagai and Oba's correction, with r²SCAN's static permittivity (a mean of 11.7), and the two cells are aligned by the potential at the atoms farthest from the cores. A charge counts only where our own test finds its carriers bound to the defect, and not spread through the cell or along a core. A carrier that only a hybrid's own relaxation would trap is missed.", "search": "At the core the learned potential PET-OMat made 96 relaxations, from unlike hollows and other places and from random leaps. At each charge of the main search another learned potential relaxed 76 starts. In 128 more in all, the interstitial had changed places with a near atom. DFT relaxed 15 structures: the lowest of those, and at other charges its own lowest. The perfect crystal was searched likewise, with 3 in DFT.", "known_errors": "This kind of calculation missed its small check against measurements. In Si, r²SCAN binds neutral O 44% and neutral B 90% more strongly than measured, and neutral Au 53% more weakly, though measurements average over sites. A weaker check of sites, mostly against images of nitride alloys, passed with 9 of 10: in eight cases in GaN, AlN and diamond (four from one experiment) r²SCAN puts the solute on the observed side of the core, as its size alone would, and in GaN it picks the dislocation that gathers more Al, but not the one that gathers more Mg. Binding energies in other hosts, and the charge levels, are unchecked. In 15 repeats, a cell with 1.8 times the atoms changed r²SCAN's binding by 0.025 eV (3%) on average, and by up to 0.08 eV (20%) for a charged dopant in GaAs. In 5, a longer line changed it by 0.016 eV (1%) on average. In 29 random cases, two searches from different seeds, one twice as wide and neither with exchanges of atoms, gave main values within 0.05 eV in 25. For a vacancy and an interstitial in SiC they differed by 0.6 and 0.7 eV (19 and 66%). In 6 cases the energy at some charge differed by over 0.1 eV, so the other charges and the levels are less sure. On 67 bindings in 14 semiconductors, r²SCAN in VASP differed by 0.024 eV (2%) on average, and at most by 0.18 eV (43%), for Cu in InP. That leaves out five in which VASP ended in another spin state, and those in which it gave no value. In 58 tests of r²SCAN, PBEsol and RPBE on small cells, these settings gave forces within 0.5% of those at 600 eV with the default cores.", "doubts": ["Some of these results are doubtful; see the notes after them."], "charge": {"at_the_core": 1, "in_the_perfect_crystal": 1}, "binding_energy_eV": {"r²SCAN": 0.49, "HSE06": 0.35, "dielectric-dependent r²SCAN hybrid": 0.4}, "agreement": "All find attraction. They span 0.14 eV, or 34% of their mean size.", "by_charge": {"+2": {"r²SCAN at the core": "10 Si at 2.40–2.78 Å, 3.0 μB", "r²SCAN in the perfect crystal": "10 Si at 2.47–2.76 Å, 3.0 μB", "binding_eV": {"r²SCAN": 0.34, "HSE06": 0.31}}, "+1": {"r²SCAN at the core": "10 Si at 2.34–2.91 Å, 2.0 μB", "r²SCAN in the perfect crystal": "10 Si at 2.47–2.75 Å, 4.0 μB", "binding_eV": {"r²SCAN": 0.49, "HSE06": 0.35}}, "0": {"r²SCAN at the core": "10 Si at 2.37–2.92 Å, 3.0 μB, but not stable while the clean core is neutral, so the core itself may hold these carriers", "r²SCAN in the perfect crystal": "10 Si at 2.48–2.73 Å, 5.0 μB"}}, "charge_levels": {"about": "Transitions between the charges that count, in eV above the perfect crystal's valence edge, so with no shallow, hydrogen-like ones. HSE06 has only the charges that r²SCAN makes stable, or nearly so, in or near its gap, at the core or in the crystal. The core's are given only within the window in which the clean core stays neutral, as judged by the clean array's bands and by opening a bond to trap two carriers.", "r²SCAN": {"crystal's_gap": 0.77, "in_the_perfect_crystal": {"+2/+1": 0.21, "+1/0": 0.57}, "window": [0.21, 0.34], "at_the_core": "none found", "binding_eV_with_the_Fermi_level_at_the_window's_ends": [0.49, 0.49]}, "HSE06": {"crystal's_gap": 1.15, "in_the_perfect_crystal": {"+2/+1": 0.44, "+1/0": 1.0}, "window": [0.23, 0.73], "at_the_core": {"+2/+1": 0.4}, "binding_eV_with_the_Fermi_level_at_the_window's_ends": [0.31, 0.35]}}, "by_place": {"about": "r²SCAN's binding at each unlike place that it relaxed, with the charge +1 there and in the perfect crystal.", "columns": ["x from the core's middle (Å)", "y", "the clean site's volume (% over the crystal's)", "nearest atoms", "binding (eV)"], "rows": [[3.9, 0.8, -0.6, "10 Si at 2.34–2.91 Å, with 2 μB, for 4 in the crystal", 0.49], [3.1, 1.7, -1.3, "10 Si at 2.38–2.92 Å", 0.38], [-1.0, 4.9, -4.3, "10 Si at 2.45–2.80 Å", 0.37], [3.1, 1.7, -2.5, "9 Si at 2.39–2.74 Å", 0.19], [-3.0, -2.4, 4.1, "9 Si at 2.42–2.85 Å", 0.17], [-2.5, 0.8, 1.2, "8 Si at 2.39–2.67 Å, with 2 μB, for 4 in the crystal", -0.09], [1.3, -0.3, 2.9, "6 Si at 2.24–2.77 Å, with 0 μB, for 4 in the crystal", -0.41]]}, "structures_in_r²SCAN": {"about": "Of the main states. Atoms are given in Å from the guest, with z along the line, and at the core y normal to {111}. The crystal's nearest neighbours are 2.36 Å apart. An interstitial's clean site is the six nearest atoms of the clean cell. A Löwdin charge depends on its basis, and suits only a comparison of the two places.", "clean_core": {"period_ang": 7.7, "in_7.70_ang_of_line": {"rings_of_3_4_5_or_7_atoms": {"5": 5, "7": 6}, "atoms_without_their_four_usual_neighbours": {}}, "shortest_and_longest_bonds_ang": {"Si–Si": [2.28, 2.54]}, "least_and_greatest_bond_angle_deg": [91, 138]}, "at_the_core": {"ang_from_the_core's_middle": 4.0, "side": "the extra half-plane's (compressed)", "clean_site's_Voronoi_volume_percent_over_the_crystal's": -0.6, "electron's_potential_energy_at_the_clean_site_over_the_far_atoms'_eV": 0.06, "nearest_atoms": "10 Si at 2.34–2.91 Å", "host_atoms_that_moved_over_0.3_bonds": 0, "Lowdin_charge_e": 0.59, "moment_added_to_the_cell_muB": 2.0, "guest's_Hirshfeld_moment_muB": 1.6, "charge_correction_eV": 0.07, "atoms": ["V 0.00 0.00 0.00", "Si 0.97 -0.85 1.95", "Si 1.00 -0.86 -2.03", "Si 0.39 2.48 0.16", "Si -2.48 -0.50 -0.19", "Si -1.86 1.78 0.31", "Si 2.02 -1.69 -0.05", "Si 1.44 1.53 -1.77", "Si -1.52 -1.54 1.70", "Si -1.31 -1.57 -2.01", "Si 1.42 1.52 2.03", "Si -2.75 2.63 -1.61", "Si 1.41 -4.00 -0.15"]}, "in_the_perfect_crystal": {"nearest_atoms": "10 Si at 2.47–2.75 Å", "host_atoms_that_moved_over_0.3_bonds": 0, "Lowdin_charge_e": 0.61, "moment_added_to_the_cell_muB": 4.0, "guest's_Hirshfeld_moment_muB": 2.41, "charge_correction_eV": 0.07, "atoms": ["V 0.00 0.00 0.00", "Si -1.17 0.83 2.02", "Si -1.17 0.83 -2.02", "Si 0.00 -2.47 0.00", "Si 2.33 0.82 0.00", "Si 1.12 1.58 1.94", "Si -1.12 -1.58 -1.94", "Si -1.12 -1.58 1.94", "Si 1.12 1.58 -1.94", "Si 2.25 -1.59 0.00", "Si -2.25 1.59 0.00"]}}, "notes_on_the_results": {"doubts": ["In r²SCAN the clean cell would itself take up charge at that Fermi level, so the neutral line isn't the true reference there."]}, "run_times": ["r²SCAN relaxation of the host alone in the dipole's cell, with a search for lower electronic states, in our DFT code (576 atoms): 521 s on 32 vCPUs (Intel Xeon).", "a search of a defect's sites and shapes, with the learned potential PET-OMat, 2 runs (576 atoms): 184 to 207 s each on 16 vCPUs (AMD EPYC, Intel Xeon).", "r²SCAN relaxation of the defect in the dipole's cell, with a search for lower electronic states, in our DFT code, 15 runs (577 atoms): 48 to 76 s each on one H100.", "relaxations with a learned potential, and not DFT, 16 runs (577 atoms): 2 to 19 s each on one shared H100.", "HSE06 single point of the defect in the dipole's cell, with a search for lower electronic states, in our DFT code, 3 runs (577 atoms): 66 to 97 s each on one H100.", "HSE06 single point of the host alone in the dipole's cell, with a search for lower electronic states, in our DFT code (576 atoms): 46 s on one H200.", "r²SCAN relaxation of carriers that the clean core traps, in the dipole's cell, with a search for lower electronic states, in our DFT code, 2 runs (576 atoms): 480 to 506 s each on 32 vCPUs (AMD EPYC).", "dielectric-dependent r²SCAN hybrid single point of the defect in the dipole's cell, with a search for lower electronic states, in our DFT code (577 atoms): 165 s on one H100.", "dielectric-dependent r²SCAN hybrid single point of the host alone in the dipole's cell, with a search for lower electronic states, in our DFT code (576 atoms): 60 s on one H200.", "r²SCAN relaxation of the host alone in the perfect supercell, with a search for lower electronic states, in our DFT code (576 atoms): 321 s on 32 vCPUs (AMD EPYC).", "r²SCAN relaxation of the defect in the perfect supercell, with a search for lower electronic states, in our DFT code, 3 runs (577 atoms): 47 to 80 s each on one H100.", "HSE06 single point of the defect in the perfect supercell, with a search for lower electronic states, in our DFT code, 3 runs (577 atoms): 63 to 423 s each on one H100.", "HSE06 single point of the host alone in the perfect supercell, with a search for lower electronic states, in our DFT code (576 atoms): 47 s on one H100.", "dielectric-dependent r²SCAN hybrid single point of the defect in the perfect supercell, with a search for lower electronic states, in our DFT code (577 atoms): 531 s on one H100.", "dielectric-dependent r²SCAN hybrid single point of the host alone in the perfect supercell, with a search for lower electronic states, in our DFT code (576 atoms): 56 s on one H200."]}